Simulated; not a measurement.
{"material": "amorphous Bi₆₉Te₃₁ oxide", "family": "optical oxide films and glasses", "design": {"base": "Bi", "second": "Te", "second_percent": 31, "third": null, "third_percent": 0, "fourth": null, "fourth_percent": 0}, "nominal_atomic_percent": {"Bi": 25.99, "O": 62.34, "Te": 11.68}, "method": "One cell of this glass, which learned potentials quenched from the melt and DFT then relaxed. One cell's values scatter about the glass's. Springs kept the hot anions from pairing. So fast a quench leaves more disorder than a real glass has, and the composition may really crystallise or unmix. VASP then calculated the cells in r²SCAN+rVV10 at one k-point, without spin. A cell counts as relaxed if no force is over 0.15 eV/Å. A learned potential proposes how the ions follow a strain or a field, and directions in which it slides are pinned. That can leave one cell's modulus a fifth too high. The moduli are Voigt's averages, an upper bound. Neighbours are counted within 1.32 times the cation's usual distance to its three nearest anions, and their means are over the cations. The mean bond length averages each kind of bond's median. The formation energy is from the elements' crystals and molecules, whose runs had their own cutoff and k-meshes, with no correction. The electrons' responses are plain r²SCAN's. ε∞ and the Born charges are from our DFT code, by perturbation theory on a 3×3×3 mesh, and the ions' part of κ from its r²SCAN+rVV10 forces at one k-point. For the charges and the ions' part, our DFT code first relaxed each cell's atoms and volume again, in r²SCAN+rVV10. ε∞, the other values and any relaxed structure shown are of the cells as VASP had relaxed them. The spectrum is VASP's, of independent electrons on a 2×2×2 mesh, with the empty bands raised by HSE06's shift. Tauc's line is fitted where α is 30,000 to 200,000 per cm, and no gap is given where it ends well below the cells' lowest transitions. The index is at 633 nm, from our DFT code's ε∞, with that spectrum's dispersion.", "check_against_measurements": {"summary": "Against measurements on dense films and bulk glasses of oxides and oxynitrides, this method's mean error, and its root-mean-square error in a change, were: density 1% low and 5% (45 cases); Young's modulus 18% low and 21% (29 cases); index 1% high and 3% (34 cases); dielectric constant κ 3% low and 37% (76 cases); Tauc gap 13% low and 23% (31 cases, and 1 with no value). Over amorphous materials of all sorts, they were 1% high and 2% for 50 bond lengths, and 1% high and 13% for 53 coordination numbers. No formation energy or thermal conductivity was compared. Those cases had ε∞, the Born charges and the forces from VASP, so the index and κ with our DFT code's haven't been compared with measurements.", "properties": {"density": {"bar": "met", "least_change_taken_as_resolved": "12%"}, "Young's modulus": {"bar": "missed, with an error in a change of 21% (23% among films), against a bar of 11% and 64% for predicting no change", "least_change_taken_as_resolved": "26%"}, "refractive index": {"bar": "missed, with an error in a change of 4.1% among films, against a bar of 3.5% and 19% for predicting no change", "least_change_taken_as_resolved": "7%"}, "dielectric constant κ": {"bar": "missed, with an error in a change of 37% (45% among films), against a bar of 15% and 90% for predicting no change", "least_change_taken_as_resolved": "57%"}, "Tauc gap": {"bar": "missed, with an error in a change of 23%, against a bar of 9% and 39% for predicting no change", "least_change_taken_as_resolved": "26%"}, "mean bond length": {"bar": "missed, with an error in a change of 2.7% among films, against a bar of 2% and 22% for predicting no change", "least_change_taken_as_resolved": "4%"}, "mean coordination number": {"bar": "missed, with an error in a change of 13% (15% among films), against a bar of 10% and 69% for predicting no change", "least_change_taken_as_resolved": "17%"}}}, "atoms_in_the_cell": {"Bi": 26, "O": 63, "Te": 12}, "density_g_per_cm3": 7.567, "youngs_modulus_gpa": null, "mean_coordination": 5.105, "mean_bond_length_angstrom": 2.236, "formation_energy_ev_per_atom": -1.257, "static_dielectric_constant": 36.028, "refractive_index": 2.313, "tauc_gap_ev": 3.501, "bulk_modulus_gpa": null, "shear_modulus_gpa": null, "electronic_dielectric_constant": 4.992, "hse06_gap_between_levels_at_gamma_ev": 3.589, "failures": [], "structure_from_the_learned_potential": {"cubic_cell_side_angstrom": 12.129, "positions_angstrom": {"Bi": [[9.027, 5.857, 9.683], [4.037, 2.606, 2.84], [6.495, 8.047, 9.562], [0.24, 7.139, 11.54], [9.074, 9.293, 12.058], [2.177, 4.298, 10.069], [0.541, 0.823, 3.308], [7.671, 8.41, 5.855], [0.551, 11.231, 10.631], [3.671, 11.44, 4.369], [1.103, 9.763, 1.768], [10.53, 6.539, 2.487], [4.829, 10.351, 7.492], [3.205, 5.234, 6.789], [3.693, 0.969, 12.014], [3.752, 5.839, 0.709], [3.412, 9.288, 10.611], [6.283, 10.839, 2.092], [7.887, 2.635, 2.93], [3.74, 1.51, 8.526], [1.78, 8.705, 6.813], [6.652, 11.692, 10.605], [10.185, 0.233, 0.644], [10.121, 9.13, 8.686], [4.623, 8.111, 4.057], [1.518, 6.284, 3.665]], "O": [[1.125, 9.153, 11.315], [6.596, 11.966, 7.914], [2.425, 6.559, 11.4], [7.685, 7.179, 11.278], [6.213, 8.811, 7.406], [4.567, 4.276, 5.48], [6.293, 6.539, 5.362], [4.315, 9.984, 2.9], [7.161, 8.771, 1.36], [4.493, 4.773, 10.675], [7.819, 9.651, 10.3], [3.259, 9.031, 8.43], [2.072, 4.405, 2.64], [0.423, 8.487, 4.374], [4.776, 2.563, 0.893], [1.647, 4.491, 5.491], [2.02, 1.738, 4.843], [10.784, 7.923, 6.941], [4.763, 0.56, 2.968], [6.438, 4.29, 3.596], [8.311, 11.234, 0.73], [5.3, 10.261, 9.658], [8.694, 1.99, 0.484], [2.072, 3.873, 0.026], [12.026, 3.999, 10.128], [1.894, 11.333, 3.31], [10.157, 5.187, 7.826], [7.531, 4.5, 11.913], [2.866, 7.187, 2.329], [2.768, 11.251, 10.522], [0.791, 6.187, 7.772], [11.707, 8.008, 1.314], [1.388, 10.742, 6.168], [11.318, 1.494, 11.145], [2.537, 3.104, 7.408], [2.912, 6.734, 5.206], [9.286, 3.121, 9.973], [9.15, 6.78, 1.029], [10.526, 7.745, 10.189], [7.996, 0.93, 5.617], [5.038, 1.096, 10.334], [11.729, 0.448, 5.365], [6.371, 9.392, 4.598], [2.126, 1.923, 1.999], [0.242, 9.886, 8.419], [8.792, 3.544, 4.692], [9.741, 8.365, 3.76], [10.387, 10.896, 11.164], [5.22, 7.313, 0.155], [8.335, 7.524, 8.517], [6.862, 5.269, 9.121], [9.762, 1.4, 3.488], [5.383, 11.291, 0.212], [12.083, 5.349, 1.189], [8.652, 10.377, 6.568], [2.632, 2.192, 10.171], [4.974, 3.305, 8.428], [11.407, 10.515, 2.822], [1.061, 0.689, 7.997], [11.683, 3.099, 4.495], [0.578, 11.506, 0.68], [9.102, 4.122, 2.07], [3.63, 9.281, 5.595]], "Te": [[0.838, 3.593, 1.429], [5.988, 3.812, 10.006], [1.04, 2.77, 6.101], [12.106, 11.588, 7.124], [8.316, 0.005, 7.188], [11.011, 9.572, 4.438], [7.019, 6.888, 0.919], [11.019, 2.509, 9.58], [6.435, 4.654, 5.441], [11.368, 6.11, 6.74], [10.072, 2.192, 5.183], [9.219, 3.797, 0.154]]}}, "structure_relaxed_by_dft": {"cubic_cell_side_angstrom": 12.05, "positions_angstrom": {"Bi": [[8.952, 5.795, 9.619], [4.0, 2.62, 2.887], [6.436, 7.987, 9.446], [0.209, 7.077, 11.475], [9.057, 9.136, 11.964], [2.187, 4.292, 10.001], [0.484, 0.792, 3.271], [7.647, 8.364, 5.768], [0.574, 11.184, 10.531], [3.642, 11.372, 4.363], [1.102, 9.676, 1.754], [10.435, 6.485, 2.51], [4.76, 10.267, 7.46], [3.19, 5.204, 6.795], [3.695, 0.96, 12.002], [3.727, 5.799, 0.707], [3.406, 9.208, 10.616], [6.255, 10.724, 2.121], [7.825, 2.53, 2.87], [3.696, 1.448, 8.528], [1.744, 8.644, 6.811], [6.66, 11.597, 10.585], [10.115, 0.19, 0.584], [9.946, 9.109, 8.654], [4.579, 8.041, 4.016], [1.476, 6.241, 3.678]], "O": [[1.117, 9.102, 11.264], [6.501, 11.909, 7.872], [2.421, 6.527, 11.273], [7.64, 7.181, 11.199], [6.133, 8.704, 7.296], [4.541, 4.285, 5.448], [6.384, 6.432, 5.195], [4.253, 9.904, 2.854], [7.116, 8.67, 1.398], [4.502, 4.743, 10.631], [7.862, 9.561, 10.125], [3.266, 8.879, 8.416], [2.074, 4.373, 2.65], [0.395, 8.445, 4.304], [4.745, 2.629, 0.923], [1.631, 4.473, 5.481], [2.028, 1.713, 4.806], [10.744, 7.865, 6.921], [4.747, 0.555, 2.93], [6.318, 4.11, 3.567], [8.205, 11.152, 0.634], [5.311, 10.125, 9.623], [8.623, 1.987, 0.472], [2.055, 3.922, 0.05], [11.958, 4.005, 10.11], [1.872, 11.245, 3.277], [10.121, 5.119, 7.775], [7.555, 4.515, 11.768], [2.809, 7.18, 2.318], [2.803, 11.208, 10.421], [0.797, 6.139, 7.743], [11.57, 7.993, 1.311], [1.405, 10.698, 6.113], [11.214, 1.471, 11.006], [2.519, 3.072, 7.378], [2.886, 6.72, 5.212], [9.242, 3.144, 9.882], [9.076, 6.7, 1.009], [10.384, 7.762, 10.23], [7.878, 0.924, 5.563], [5.049, 1.112, 10.31], [11.652, 0.467, 5.35], [6.33, 9.371, 4.514], [2.075, 1.933, 1.956], [0.316, 9.86, 8.36], [8.724, 3.532, 4.623], [9.637, 8.362, 3.749], [10.324, 10.788, 11.007], [5.182, 7.305, 0.114], [8.306, 7.471, 8.392], [6.819, 5.224, 9.028], [9.718, 1.366, 3.475], [5.333, 11.17, 0.221], [12.04, 5.372, 1.248], [8.575, 10.339, 6.564], [2.592, 2.159, 10.175], [4.916, 3.291, 8.392], [11.3, 10.49, 2.821], [1.104, 0.704, 7.948], [11.604, 3.097, 4.44], [0.554, 11.456, 0.679], [9.021, 4.095, 2.055], [3.61, 9.235, 5.562]], "Te": [[0.851, 3.57, 1.436], [5.964, 3.766, 9.937], [1.055, 2.736, 6.065], [0.01, 11.513, 7.102], [8.213, 0.05, 7.15], [10.925, 9.542, 4.427], [6.946, 6.828, 0.891], [10.969, 2.541, 9.476], [6.416, 4.563, 5.389], [11.306, 6.068, 6.691], [10.011, 2.208, 5.141], [9.202, 3.77, 0.164]]}}, "notes_on_the_results": {"why_null": "Values of youngs_modulus_gpa, bulk_modulus_gpa and shear_modulus_gpa that aren't known to be sound are left out."}, "run_times": ["r²SCAN response to a field in our DFT code, 8 runs (98 to 101 atoms): 37 to 44 s each on one H100.", "r²SCAN+rVV10 relaxation in our DFT code, 4 runs (98 to 101 atoms): 109 to 477 s each on 8 vCPUs (AMD EPYC, Intel Xeon).", "r²SCAN+rVV10 force constants in our DFT code, along moves proposed by the learned potential PET-MAD-S 1.6, 4 runs (98 to 101 atoms): 187 to 471 s each on 8 vCPUs (AMD EPYC, Intel Xeon)."]}